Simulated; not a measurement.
{"formula": "Ti4CuC2", "space_group": "Cmcm", "property": "plasma frequency and Fermi velocity", "method": {"name": "r²SCAN", "program": "The DFT code and BoltzTraP2 26.3.1", "known_error": "In our tests on 28 metals, its plasma frequencies missed the measured ones by 13% in the median and were mostly too high, most of all in the magnets Fe and FeSn, at 1.7 and 2.6 times the measured."}, "notes": ["BoltzTraP2 interpolated the bands from 574 irreducible k-points. The sums over the Fermi surface are at 300 K, without spin–orbit coupling. The plasma frequency is Drude's, unscreened. All electrons are taken to have one mean free path λ, which isn't calculated. Correlations that make electrons heavier are left out."], "values": {"plasma_frequency_eV": 2.75, "rms_fermi_velocity_1e5_m_per_s": 2.64, "resistivity_times_mean_free_path_1e-16_ohm_m2": 18.5, "lowest_plasma_frequency_eV": 1.9, "highest_plasma_frequency_eV": 3.82, "resistivity_times_mean_free_path_along_best_axis_1e-16_ohm_m2": 9.96, "resistivity_times_mean_free_path_along_worst_axis_1e-16_ohm_m2": 34.2}, "structure": {"cell": {"a": 3.107, "b": 10.372, "c": 10.967}, "sites": [["Ti", "4a", 0, 0, 0], ["Ti", "4c", 0, 0.4265, 0.25], ["Ti", "8f", 0, 0.2617, 0.6073], ["Cu", "4c", 0, 0.1132, 0.25], ["C", "8f", 0, 0.3649, 0.0596]], "relaxed_in": "r²SCAN", "starting_structure": "a calculated one from the Alexandria database"}, "ground_state": {"method": "r²SCAN", "program": "dft", "energy_above_hull_meV_per_atom": 48, "magnetic_order": "none"}, "notes_on_the_results": {"notes": ["The plasma frequency is 3.82 eV along a, 2.10 along b and 1.90 along c, with a root mean square of 2.75. On their own k-mesh, these sums have 0.52 states per eV and atom at the Fermi level.", "The resistivity times λ is 9.96 × 10⁻¹⁶ Ω m² along a, 30.4 along b and 34.2 along c, with a harmonic mean of 18.5."]}, "run_times": {"this_property": ["r²SCAN single point with band energies, 5 runs (14 atoms, 324 k-points): from 9 s (bands at 96 k-points) to 36 s (bands at 574 k-points) on 16 vCPUs, summing to 1.7 min.", "BoltzTraP2, band interpolation and Boltzmann transport, 3 runs (14 atoms): from 3 s (8 bands, 96 irreducible k-points) to 4 s (9 bands, 574 irreducible k-points) on 4 vCPUs (AMD EPYC), summing to 10 s.", "Together these used 28 vCPU-minutes."]}}